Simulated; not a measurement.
{"formula": "Sr2ScInTe5", "space_group": "Cmc2_1", "property": "spontaneous polarisation and its reversal", "method": {"name": "r²SCAN+rVV10, with a search for a non-polar structure from which the Berry phase could be followed, at 0 K", "program": "The DFT code, with our own scripts for that search", "known_error": "In our tests on eight crystals a second program repeated the reference's energy within about 4 meV per atom, but those references all had sound paths to their crystals, and lay less than 200 meV per atom above them."}, "notes": ["The reference was relaxed with its symmetry held, and is given with its own axes, origin and order of sites.", "The search went on to far references, which take a large shear, or a shift of over 1.2 Å for some atom or 0.56 Å as a root mean square.", "Of two far references that were found, DFT was given only the one that a learned potential, PET-OMat, chose after relaxing each itself. No value here is the potential's.", "References were sought only in the crystal's primitive cell. An antipolar order that needs a larger cell wasn't tried, and could lie far lower, even below the crystal.", "The values leave out spin–orbit coupling.", "The remaining notes are on the crystal's structure and ground state.", "Without spin–orbit coupling, a narrow gap in r²SCAN+rVV10 of a compound of Sb, Te, Hg or Tl can be too wide as well as too narrow.", "With spin–orbit coupling a gap in r²SCAN+rVV10 is usually too narrow, so it needn't be nearer the real one than the gap without."], "caution": "Some of these results are doubtful; see the notes after them.", "values": {"spontaneous_polarisation_μC_per_cm2": null, "switching_barrier_upper_bound_meV_per_atom": null, "polar_well_depth_upper_bound_meV_per_atom": null, "ideal_switching_field_upper_bound_MV_per_cm": null, "reference_energy_above_the_crystal_meV_per_atom": 132, "reference_structure": {"space_group": "Cmcm", "cell": {"a": 4.439, "b": 20.076, "c": 13.444}, "sites": [["Sr", "8f", 0, 0.3929, 0.0635], ["Sc", "4c", 0, 0.7235, 0.25], ["In", "4c", 0, 0.0911, 0.25], ["Te", "4a", 0, 0, 0], ["Te", "4c", 0, 0.5128, 0.25], ["Te", "4c", 0, 0.8582, 0.25], ["Te", "8f", 0, 0.1984, 0.1033]]}}, "structure": {"cell": {"a": 4.373, "b": 19.558, "c": 13.85}, "sites": [["Sr", "4a", 0, 0.1176, 0], ["Sr", "4a", 0, 0.1326, 0.3646], ["Sc", "4a", 0, 0.2113, 0.6581], ["In", "4a", 0, 0.4434, 0.2416], ["Te", "4a", 0, 0.0531, 0.6191], ["Te", "4a", 0, 0.2879, 0.0173], ["Te", "4a", 0, 0.3057, 0.3093], ["Te", "4a", 0, 0.3569, 0.6787], ["Te", "4a", 0, 0.495, 0.9165]], "relaxed_in": "r²SCAN+rVV10", "starting_structure": "a calculated one from the Alexandria database"}, "ground_state": {"method": "r²SCAN+rVV10", "program": "dft", "energy_above_hull_meV_per_atom": 27, "magnetic_order": "none"}, "notes_on_the_results": {"notes": ["No polarisation or barrier is given. The reference is a non-polar structure halfway to the reversed crystal, but it has no gap, or one under 0.15 eV, in r²SCAN+rVV10 (whose gaps are usually too narrow). Each atom is taken straight to a nearby place of its kind in the reversed copy, so routes on which a group turns far, and most on which layers slide, aren't tried.", "With no path to it, a reference this high says little of how firmly the crystal is polar, and no depth is given for the polar well.", "A far one, in space group C2/c, lies 182 meV per atom above the crystal. It gives no polarisation, since it has no gap, or one under 0.15 eV, in r²SCAN+rVV10 (whose gaps are usually too narrow)."]}, "run_times": {"this_property": ["r²SCAN+rVV10 relaxation, 5 runs (18 atoms): from 19 s (81 k-points, 6 steps) to 45 s (160 k-points, 5 steps) on 16 vCPUs (AMD EPYC), summing to 2.5 min.", "r²SCAN+rVV10 single point, 2 runs (18 atoms): 18 s (144 k-points) and 32 s (160 k-points) on 16 vCPUs (AMD EPYC).", "The learned potential PET-OMat, screening of polarisation-switching paths (18 atoms, 2 paths): 17 s on 4 vCPUs (Intel Xeon).", "Together these used 54 vCPU-minutes."]}}